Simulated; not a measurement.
{"formula": "La2IrSn2", "space_group": "C2/m", "property": "orbital make-up of the electronic states", "method": {"name": "r²SCAN, with Löwdin's projections of the states", "program": "our DFT code", "known_error": "In our tests on 61 crystals, our DFT code and VASP agreed within 0.05 eV on a centre and 1 point on a share nine times in ten, but another choice of orbitals often changes a share by 10 to 60% of itself, and typically moves a centre by 0.1 eV, or by 0.3 for an early metal's d and 0.7 for a metal's p."}, "notes": ["Our DFT code projects the states on free atoms' orbitals, made orthogonal by Löwdin's method, and our own script averages over energy, so counts and shares are approximate.", "A shell's centre is the mean energy of the middle 80% of its filled states, over all its element's atoms, and its marks are the means around their 10% and 90% points. Its count includes its share of the bonds, so a formally empty shell has one too.", "Energies are from the Fermi level, and states are counted down to −12 eV, or −17 for La 5d, Sn 5s and Sn 5p. A shell may have gaps between its marks, so its centre is a mean and needn't be a level. Weight in a distant band can pull a mark far out, and the centre too.", "Densities of states are of both spins, and are converged to about 5%, except beside narrow peaks and in dips. Those at the Fermi level are averaged over about 0.1 eV, so beside a steep edge they take in its tail.", "The rest of the states lies in shells that aren't named, such as most elements' outer s, or in no orbital, as between the atoms. Most metals' empty p shells aren't projected on, so their neighbours' counts and shares take in part of that weight.", "The d shell of La is wide enough to take in part of the neighbours' states, so its weight in the filled states and at the Fermi level can be too high.", "The f shell of La is empty in the free atom, so its count is mixed in from other states, and its weight in the filled states and at the Fermi level depends much on the projection.", "These states are calculated without spin–orbit coupling, which would split Ir 5d and Sn 5p."], "structure": {"cell": {"a": 12.049, "b": 4.262, "c": 12.606, "beta": 118.66}, "sites": [["La", "4i", 0.0855, 0, 0.3819], ["La", "4i", 0.2805, 0, 0.8559], ["Ir", "4i", 0.4294, 0, 0.2068], ["Sn", "4i", 0.0343, 0, 0.9075], ["Sn", "4i", 0.3711, 0, 0.3882]], "relaxed_in": "r²SCAN", "starting_structure": "a guess, made by putting other elements into a known structure and scaling its cell"}, "values": {"filled_shells": {"La 5d": {"electrons_per_atom": 2.0, "centre_eV": -2.23, "lower_mark_eV": -6.1, "upper_mark_eV": -0.4}, "La 4f": {"electrons_per_atom": 0.2, "centre_eV": -1.51, "lower_mark_eV": -3.8, "upper_mark_eV": -0.2}, "Ir 5d": {"electrons_per_atom": 8.1, "centre_eV": -2.43, "lower_mark_eV": -3.5, "upper_mark_eV": -1.1}, "Sn 5s": {"electrons_per_atom": 1.4, "centre_eV": -7.46, "lower_mark_eV": -8.7, "upper_mark_eV": -4.0}, "Sn 5p": {"electrons_per_atom": 2.8, "centre_eV": -2.23, "lower_mark_eV": -4.6, "upper_mark_eV": -0.5}}, "states_at_the_fermi_level_per_eV_per_atom": 0.45, "mean_states_per_eV_per_atom_in_ranges_from_the_fermi_level": {"−1.5 to 0 eV": 0.73, "−0.3 to 0 eV": 0.61, "0 to 0.3 eV": 0.44, "0 to 1.5 eV": 0.62}, "shares_at_the_fermi_level_percent": {"La 5d": 38, "Sn 5p": 34, "Ir 5d": 15, "La 4f": 6, "Sn 5s": 2, "the rest": 6}, "states_at_the_fermi_level_per_eV_per_atom_of_its_element": {"La 5d": 0.42, "La 4f": 0.068, "Ir 5d": 0.33, "Sn 5s": 0.019, "Sn 5p": 0.37}}, "ground_state": {"method": "r²SCAN", "program": "our DFT code", "energy_above_hull_meV_per_atom": 50, "magnetic_order": "none"}, "notes_on_the_results": {"notes": ["Within 1.5 eV of the Fermi level the density of states, per eV and atom and averaged over about 0.1 eV, is highest (0.88) at −0.90 eV. Within 1.5 eV of the Fermi level it is lowest (0.42) at +0.10 eV.", "The remaining notes are on the crystal's structure and ground state.", "Another structure of this formula, one from Alexandria in space group C2/m too but with its atoms arranged differently, lies 31 meV per atom below the crystal."]}, "run_times": {"this_property": ["Our DFT code, r²SCAN single point with density of states (10 atoms, 9×9×9 k-mesh, 17×17×17 k-mesh for the density of states): 9.6 min on 16 vCPUs (Intel Xeon)."]}}